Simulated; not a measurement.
{"formula": "TiSnO4", "space_group": "I-4m2", "property": "effective masses", "method": {"name": "r²SCAN without spin–orbit coupling or phonons, as the bare bands' conductivity masses, averaged over each edge's carriers at 300 K", "program": "The DFT code and BoltzTraP2 26.3.1", "known_error": "We have no test on bands as narrow as its holes', whose masses depend strongly on the functional, and whose real carriers often hop as small polarons, while in our tests the electrons' masses of 12 semiconductors were 8% off HSE06's."}, "notes": ["A carrier's mass is the harmonic mean over directions.", "The distance to the next band is the least at one k-point, among the states within 0.1 eV of the edge.", "Values are capped at 50 mₑ. A heavier mass is only rough, and the interpolation's noise can make it far too light.", "Coordinates of k are in the reciprocal axes of the conventional cell.", "The remaining notes are on the crystal's structure and ground state.", "The gap in r²SCAN is typically 20 to 30% too narrow, by our tests."], "structure": {"cell": {"a": 3.853, "c": 10.197}, "sites": [["Ti", "2a", 0, 0, 0], ["Sn", "2c", 0, 0.5, 0.25], ["O", "4e", 0, 0, 0.1954], ["O", "4f", 0, 0.5, 0.0424]], "relaxed_in": "r²SCAN", "starting_structure": "a calculated one from the Alexandria database"}, "values": {"electron_mass_mₑ": 1.1, "electron_masses_by_direction_mₑ": {"in the ab plane": 0.76, "along c": "over 50"}, "electron_density_of_states_mass_mₑ": 3.3, "effective_density_of_conduction_states_at_300_K_per_cm3": 1.5e+20, "conduction_bottom_at": "Γ", "distance_to_the_next_conduction_band_eV": 1.01, "hole_mass_mₑ": 4.9, "hole_masses_by_direction_mₑ": {"in the ab plane": 4.4, "along c": 6.1}, "hole_density_of_states_mass_mₑ": 9.1, "effective_density_of_valence_states_at_300_K_per_cm3": 6.9e+20, "valence_top_at": "near k = (0.57, 0.43, 0)", "distance_to_the_next_valence_band_eV": 0.29}, "ground_state": {"method": "r²SCAN", "program": "dft", "energy_above_hull_meV_per_atom": 82, "magnetic_order": "none"}, "notes_on_the_results": {"notes": ["Electrons, whose edge lies at Γ: 0.76 mₑ in the ab plane and 73000 along c, with a harmonic mean of 1.14. Their density-of-states mass, with all bands and valleys, is 3.34 mₑ. At the edge's own wavevector, the next band lies 1.22 eV higher. Among the states within 0.1 eV of the edge, that vertical distance falls to about 1.01 eV.", "The remaining notes are on the crystal's structure and ground state.", "Another structure of this formula, one from the Materials Project in space group Cmmm, lies 56 meV per atom below the crystal."]}, "run_times": {"this_property": ["r²SCAN single point with band energies, 6 runs (6 atoms, 147 k-points): from 4 s (bands at 1 k-point) to 16 s (bands at 320 k-points) on 4 vCPUs (AMD EPYC), summing to 65 s.", "BoltzTraP2, band interpolation and Boltzmann transport (6 atoms, 3 bands, 474 irreducible k-points): 8 s on 4 vCPUs (Intel Xeon).", "Together these used 4.9 vCPU-minutes."]}}